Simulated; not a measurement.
{"formula": "Ba2CuAu3", "space_group": "Fmmm", "property": "plasma frequency and Fermi velocity", "method": {"name": "r²SCAN", "program": "Our DFT code and BoltzTraP2 26.3.1", "known_error": "In our tests on 28 metals, its plasma frequencies missed the measured ones by 13% in the median and were mostly too high, most of all in the magnets Fe and FeSn, at 1.7 and 2.6 times the measured."}, "notes": ["BoltzTraP2 interpolated the bands from 129 irreducible k-points. The sums over the Fermi surface are at 300 K, without spin–orbit coupling. The plasma frequency is Drude's, unscreened. All electrons are taken to have one mean free path λ, which isn't calculated. Correlations that make electrons heavier are left out."], "structure": {"cell": {"a": 8.605, "b": 9.407, "c": 16.31}, "sites": [["Ba", "8f", 0.25, 0.25, 0.25], ["Ba", "8g", 0.2456, 0, 0], ["Cu", "8i", 0, 0, 0.3333], ["Au", "8i", 0, 0, 0.1747], ["Au", "16m", 0, 0.2364, 0.413]], "relaxed_in": "r²SCAN", "starting_structure": "a calculated one from the Alexandria database"}, "values": {"plasma_frequency_eV": 3.75, "rms_fermi_velocity_1e5_m_per_s": 6.99, "resistivity_times_mean_free_path_1e-16_ohm_m2": 25.6, "lowest_plasma_frequency_eV": 3.09, "highest_plasma_frequency_eV": 4.14, "resistivity_times_mean_free_path_along_best_axis_1e-16_ohm_m2": 21.5, "resistivity_times_mean_free_path_along_worst_axis_1e-16_ohm_m2": 37.5}, "ground_state": {"method": "r²SCAN", "program": "our DFT code", "energy_above_hull_meV_per_atom": 16, "magnetic_order": "none"}, "repeats": [{"of": "a sum over the Fermi surface", "report": ["Fermi surface at 300 K, on the structure that our DFT code relaxed, by BoltzTraP2 on VASP's bands in r²SCAN without spin–orbit coupling.", "The plasma frequency is 4.14 eV along c, 3.92 along b and 3.10 along a, with a root mean square of 3.75. The root-mean-square velocity is 7.01 × 10⁵ m/s. On its own k-mesh and at 300 K, this sum has 0.30 states per eV and atom at the Fermi level.", "With one mean free path for all electrons, the resistivity times that path is 21.5 × 10⁻¹⁶ Ω m² along c, 22.7 along b and 37.5 along a, with a harmonic mean of 25.6.", "Each run chooses its own uniform k-mesh, which here has 720 points, so part of any difference from another run may be the mesh's."], "run_times": {"this_calculation": ["BoltzTraP2, band interpolation and Boltzmann transport, 2 runs (12 atoms, 6 bands): 5 s (50 irreducible k-points) and 5 s (129 irreducible k-points) on 4 vCPUs (AMD EPYC)."]}}], "notes_on_the_results": {"notes": ["The plasma frequency is 4.14 eV along c, 3.92 along b and 3.09 along a, with a root mean square of 3.75. On their own k-mesh, these sums have 0.30 states per eV and atom at the Fermi level.", "The resistivity times λ is 21.5 × 10⁻¹⁶ Ω m² along c, 22.7 along b and 37.5 along a, with a harmonic mean of 25.6."]}, "run_times": {"this_property": ["Our DFT code, r²SCAN single point with band energies, 3 runs (12 atoms, 147 k-points): from 15 s (bands at 50 k-points) to 40 s (bands at 320 k-points) on 16 vCPUs (AMD EPYC), summing to 75 s.", "BoltzTraP2, band interpolation and Boltzmann transport, 2 runs (12 atoms, 6 bands): 5 s (50 irreducible k-points) and 5 s (129 irreducible k-points) on 4 vCPUs (AMD EPYC).", "Together these used 21 vCPU-minutes."]}}